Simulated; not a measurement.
{"formula": "CrFeRuGe", "space_group": "F-43m", "property": "optical response and colour of a metal", "method": {"name": "r²SCAN", "program": "dft", "known_error": "In our tests on 21 metals, its reflectance near 633 nm missed the measured one by 4 percentage points in the median, but by 19 to 28 in copper, TiN and AuAl₂, and in an earlier test by 38 in VN."}, "notes": ["The spectrum is that of independent particles, without local fields or spin–orbit coupling. The free electrons' damping isn't calculated, but taken as 0.1 eV. The transitions between bands are smeared by 0.1 eV, and their lifetimes, which would smooth peaks and dips, are left out.", "A reflectance is a flat surface's at normal incidence, and the colour is that of its mirror reflection in daylight. They and ε are means over polarisations. The film is free-standing and has that mean ε, and the sunlight is AM1.5G. The sphere is far smaller than the wavelength, and a value for a range is a mean over photon energy. The dip is the lowest clear local minimum from 390 to 750 nm, and its place is only rough.", "These are the figures of the magnetic order that is given, and can change much with that order. The plasma energy and colour can be far off if the moments are false. Its magnetic order, with its orbitals, has less symmetry than the structure, and so adds to any difference between polarisations. Domains, or warmth, would average that part out.", "The remaining notes are on the crystal's structure and ground state.", "r²SCAN puts the magnetic metals Cr, Fe and Co too low in energy beside many of their compounds, so one that has been made can seem unstable, most of all where that element is among its competing phases.", "r²SCAN can give a metal moments that are too large, or that the real one lacks, and can choose the wrong order."], "caution": "The crystal's structure or ground state is in some doubt; see the notes after the results.", "structure": {"cell": {"a": 5.842}, "sites": [["Cr", "4a", 0, 0, 0], ["Fe", "4c", 0.25, 0.25, 0.25], ["Ru", "4d", 0.75, 0.75, 0.75], ["Ge", "4b", 0.5, 0.5, 0.5]], "relaxed_in": "r²SCAN", "starting_structure": "a calculated one from the Open Quantum Materials Database"}, "values": {"unscreened_plasma_energy_of_free_electrons_eV": null, "lowest_plasmon_eV": null, "interband_onset_eV": 0.42, "reflectance_percent": {"450 nm": 56, "550 nm": 58, "633 nm": 58, "650 nm": 58}, "permittivity_at_633_nm": {"ε1": 17, "ε2": 35}, "dip_in_reflectance": {"wavelength_nm": 500, "reflectance_percent": 55}, "interband_ε2": {"0.5 eV": 3.7, "0.75 eV": 21, "1 eV": 34, "1.25 eV": 35, "1.5 eV": 32, "2 eV": 34, "3 eV": 29, "5 eV": 11}, "colour_CIELAB": {"L*": 80, "a*": 1, "b*": 1, "C*": 1}, "sunlight_absorbed_by_an_opaque_piece_percent": 42, "daylight_through_a_10_nm_film_percent": 13, "width_of_hyperbolic_range_eV": null, "absorption_of_a_small_sphere_in_water_um2_per_um3": {"400 to 700 nm": 7.4, "700 to 1350 nm": 2.4}, "mean_interband_ε2_from_800_to_2500_nm": 27}, "ground_state": {"method": "r²SCAN", "program": "dft", "energy_above_hull_meV_per_atom": 153, "magnetic_order": "antiferromagnetic"}, "notes_on_the_results": {"notes": ["In this method it is a semimetal, whose few free carriers depend on how the Fermi level is smeared. Their plasma energy comes out about 0.6 eV (0.7 at 55° from c, 0.6 at 36° from c and 0.6 at 42° from b), which is too rough to count as a value, and the plasmon gets none either.", "Up to 8 eV, the mean ε₂ of the transitions between bands has local peaks of 36 at 1.2 eV and 34 at 2.0 eV. It first reaches 1 at 0.42 eV.", "At 633 nm, depending on the polarisation, the reflectance runs from 57 to 61%, a contrast of 4 points.", "The absorption of a small sphere of it in water has no strong, clear peak between 0.5 and 5 eV, but rises to 50 μm² per μm³ by 5 eV. The sphere's plasmon needs ε₁ near −3.5 and a small ε₂.", "From 3.00 eV to 3.12 eV, ε₁ is negative for one polarisation and positive for another. But to count as hyperbolic it has to be larger in size than ε₂ in both, and no such range is 0.05 eV wide. Within that stretch it comes nearest at 3.04 eV, where ε is −1.0 + 29i at 55° from c and 1.7 + 27i at 35° from b.", "The order of its spins splits polarisations that the structure makes alike, so its contrast between polarisations and any hyperbolic range may owe something to that order, and aren't given as values.", "The remaining notes are on the crystal's structure and ground state.", "In its magnetic order, a distortion shifts atoms by up to 0.02 Å, which is averaged out in the structure that is given."]}, "run_times": {"this_property": ["r²SCAN single point with independent-particle optics (8 atoms, 864 k-points, 63 empty bands, k·p interpolation between the k-points, spin-polarised): 52 min on 16 vCPUs (AMD EPYC)."]}}